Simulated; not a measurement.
{"formula": "CrVS3", "space_group": "P2_1/m", "property": "band gap", "method": {"name": "HSE06, without phonons or spin–orbit coupling", "program": "dft", "known_error": "In our tests on 44 magnetic insulators of 3d metals, HSE06 missed the measured gap, mostly an edge of absorption, by 0.7 eV on average, and was usually too wide."}, "notes": ["Whether the gap is direct is judged in the zone of the magnetic cell, which is twice as large as the crystal's primitive cell and folds its bands.", "HSE06 can open a false gap in a magnetic chalcogenide, pnictide or intermetallic compound of V, Cr, Fe, Co or Ni that is really a metal, or make a real gap far too wide: in one of our tests three times the measured one.", "The remaining notes are on the crystal's structure and ground state.", "r²SCAN can choose the wrong magnetic order, or give one to a crystal that really has none."], "values": {"band_gap_eV": 1.26, "gap_type": "indirect", "least_direct_gap_eV": 1.4}, "structure": {"cell": {"a": 6.064, "b": 3.474, "c": 8.559, "beta": 104.83}, "sites": [["Cr", "2e", 0.2362, 0.25, 0.4884], ["V", "2e", 0.3805, 0.25, 0.8586], ["S", "2e", 0.5352, 0.25, 0.3413], ["S", "2e", 0.7523, 0.25, 1.0028], ["S", "2e", 0.9859, 0.25, 0.6616]], "relaxed_in": "r²SCAN", "starting_structure": "a calculated one from the Alexandria database"}, "ground_state": {"method": "r²SCAN", "program": "dft", "energy_above_hull_meV_per_atom": 11, "band_gap_eV": 0.43, "magnetic_order": "antiferromagnetic"}, "notes_on_the_results": {"notes": ["HSE06 was started in more than one way, since it can stay in whichever state of an open shell it begins with.", "The run that is given began from a filling of the orbitals that a search in PBEsol+U had found, with a U on the d or f orbitals in its semilocal first stage alone.", "It ends 0.5 meV per atom below the state that HSE06 reaches from r²SCAN's moments alone, on the same structure, though in another build of the DFT code.", "That state wasn't tested for stability, and a still lower one, with another gap, may exist.", "Its run allowed the orbitals less symmetry than the structure, which wasn't relaxed in that state.", "If they have broken that symmetry, a distortion would probably widen the gap, and an edge may lie at only some of the k-points that the structure makes equivalent.", "Another state of the electrons lies only 0.5 meV per atom above this one in HSE06, and has a gap of about 1.1 eV, so the result hangs on a very small difference in energy."]}, "run_times": {"this_property": ["HSE06 single point with band energies (20 atoms, 18 k-points, bands at 7 k-points, spin-polarised): 48 s on 16 vCPUs (AMD EPYC).", "PBEsol+U single point (20 atoms, 15 k-points, spin-polarised): 26 s on 4 vCPUs (Intel Xeon).", "PBEsol+U single point (20 atoms, 15 k-points, spin-polarised): 14 s on 16 vCPUs (Intel Xeon).", "PBEsol+U search for the lowest filling of the orbitals (20 atoms, 15 k-points, spin-polarised, light settings): 2.1 min on 4 vCPUs (Intel Xeon).", "HSE06 single point with band energies (20 atoms, 18 k-points, bands at 7 k-points, spin-polarised): 12 min on 16 vCPUs (Intel Xeon).", "Together these used 3.7 vCPU-hours."]}}